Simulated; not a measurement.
{"formula": "Rb4H2ClF", "space_group": "P2/m", "property": "spin–orbit splittings at the band edges", "method": {"name": "r²SCAN with spin–orbit coupling", "program": "dft", "known_error": "In our tests on 11 semiconductors with no atom heavier than tellurium, r²SCAN's split-off energies were typically 5% under the measured ones (in Carrier and Wei, arXiv:cond-mat/0403409), while its gaps are usually too narrow, and its spin splittings have had only one test against measurement (Sakano et al., arXiv:1205.3005)."}, "notes": ["The bands, and so the gap, were made self-consistent with spin–orbit coupling, with no atom moved.", "The crystal has an inversion, which with time reversal keeps every level twofold, so no band's spins are split.", "Coordinates of k are in the reciprocal axes of the conventional cell.", "The remaining notes are on the crystal's structure and ground state.", "The gap in r²SCAN+rVV10 is typically 20 to 30% too narrow, by our tests."], "values": {"r²SCAN_gap_without_the_coupling_eV": 3.65, "r²SCAN_gap_with_the_coupling_eV": 3.65, "valence_top_at": "zone-boundary point k = (0, 0.5, 0.5)", "conduction_bottom_at": "zone-boundary point k = (0.5, 0, 0)", "valence_spin_splitting_meV": 0, "valence_spin_splitting_coefficient_α_eV_Å": 0, "conduction_spin_splitting_meV": 0, "conduction_spin_splitting_coefficient_α_eV_Å": 0}, "structure": {"cell": {"a": 7.38, "b": 4.26, "c": 7.423, "beta": 109.54}, "sites": [["Rb", "2m", 0.2391, 0, 0.7197], ["Rb", "2n", 0.2524, 0.5, 0.2713], ["H", "1a", 0, 0, 0], ["H", "1f", 0, 0.5, 0.5], ["Cl", "1e", 0.5, 0.5, 0], ["F", "1g", 0.5, 0, 0.5]], "relaxed_in": "r²SCAN+rVV10", "starting_structure": "a calculated one from the Alexandria database"}, "ground_state": {"method": "r²SCAN+rVV10", "program": "dft", "energy_above_hull_meV_per_atom": 36, "magnetic_order": "none"}, "notes_on_the_results": {"notes": ["Without the coupling, neither edge is a threefold level that lies clear of the other bands, so no split-off energy is given."]}, "run_times": {"this_property": ["r²SCAN single point, 2 runs (8 atoms): 10 s (48 k-points) and 14 s (168 k-points) on 4 vCPUs (Intel Xeon).", "r²SCAN single point with band energies, 2 runs (8 atoms, 48 k-points): 11 s (bands at 110 k-points) and 16 s (bands at 54 k-points) on 4 vCPUs (Intel Xeon).", "r²SCAN+SOC single point with band energies (8 atoms, 48 k-points, with a search for the band edges over many further k-points): 9 s on 16 vCPUs (Intel Xeon).", "Together these used 5.8 vCPU-minutes."]}}